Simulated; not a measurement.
{"formula": "Sc2TiIn3", "space_group": "Cmmm", "property": "magnetic moments under pressure", "method": {"name": "r²SCAN, from cells of slightly less and more volume with the shape and atoms relaxed, at 0 K", "program": "dft", "known_error": "In our tests of r²SCAN on three strongly magnetic metals, the net moment's fall with pressure was within 12% of the measured one in two of them, but three times too small in YFe₂, and in 29 crystals whose d ln m/d ln V was 1 or more, another meta-GGA found no magnetic order in half, and typically differed by a factor of two in the rest."}, "notes": ["The remaining notes are on the crystal's structure and ground state.", "r²SCAN can give a metal moments that are too large, or that the real one lacks, and can choose the wrong order."], "values": {"log_moment_slope_with_log_volume": 0.75, "hydrostatic_bulk_modulus_GPa": 78.4}, "structure": {"cell": {"a": 4.398, "b": 13.197, "c": 8.787}, "sites": [["Sc", "2a", 0, 0, 0], ["Sc", "2d", 0, 0, 0.5], ["Sc", "4i", 0, 0.3341, 0], ["Ti", "4j", 0, 0.3278, 0.5], ["In", "4l", 0, 0.5, 0.2558], ["In", "8n", 0, 0.1678, 0.255]], "relaxed_in": "r²SCAN", "starting_structure": "a calculated one from the Alexandria database"}, "ground_state": {"method": "r²SCAN", "program": "dft", "energy_above_hull_meV_per_atom": 0, "magnetic_order": "ferromagnetic"}, "notes_on_the_results": {"notes": ["With 2% less and more volume (steps of 0.02 in ln V), and the shape and atoms relaxed, in the same magnetic order, the pressure changes by +1.64 and −1.49 GPa, which is a bulk modulus of 78.4 GPa. Each 1% of volume changes a by 0.34%, b by 0.34% and c by 0.32%.", "The integral of the spin density's size, which is 0.48 μB per atom, changes by −1.48% when squeezed and by +1.50% when stretched, so d ln m/d ln V is 0.75. The net moment changes by −0.013 and +0.014 μB per formula unit."]}, "run_times": {"this_property": ["r²SCAN relaxation in a fixed cell, 6 runs (12 atoms, 400 k-points, spin-polarised): from 25 s (1 step) to 33 s (2 steps) on 16 vCPUs (AMD EPYC), summing to 3.0 min."]}}